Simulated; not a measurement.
{"formula": "Cs3Cr2I9", "space_group": "R-3c", "property": "a calculation that gave no result", "of": {"calculation": "magnetocrystalline anisotropy", "settings": {"functional": "r2SCAN", "self-consistent": false}}, "method": {"name": "magnetocrystalline anisotropy, for the crystal as relaxed in r²SCAN+U+rVV10 (U = 1 eV on Cr)", "program": "dft"}, "notes": ["The remaining notes are on the crystal's structure and ground state.", "A real form can lie above another if it is made at high pressure or temperature. DFT can also misrank two forms, as r²SCAN puts rutile above anatase, and hcp Co above bcc.", "In our tests on five chlorides and bromides, the gap in r²SCAN with a U was up to 1.5 eV too narrow.", "With spin–orbit coupling a gap in r²SCAN+U+rVV10 is usually too narrow, so it needn't be nearer the real one than the gap without.", "r²SCAN+U+rVV10 can choose the wrong magnetic order, or give one to a crystal that really has none."], "caution": "The crystal's structure or ground state is in some doubt; see the notes after the results.", "structure": {"cell": {"a": 13.792, "c": 20.461}, "sites": [["Cs", "18e", 0.3392, 0, 0.25], ["Cr", "12c", 0, 0, 0.1628], ["I", "18e", 0.8428, 0, 0.25], ["I", "36f", -0.0017, 0.1649, 0.0921]], "relaxed_in": "r²SCAN+U+rVV10 (U = 1 eV on Cr)", "starting_structure": "a measured one from the Crystallography Open Database"}, "ground_state": {"method": "r²SCAN+U+rVV10", "program": "dft", "energy_above_hull_meV_per_atom": 16, "magnetic_order": "antiferromagnetic"}, "notes_on_the_results": {"notes": ["The anisotropy is not settled, since the spins' response to spin–orbit coupling comes out unstable. An unstable response may be the method's fault, or the calculated collinear order may be no minimum.", "The remaining notes are on the crystal's structure and ground state.", "Its volume ends 6% smaller than in the measured structure from which it began, which is beyond the usual error.", "The crystal lies 16 meV per atom above another structure of this formula, a measured one (COD 1530275) in space group P6_3/mmc.", "The ground state's band edges weren't searched for again with spin–orbit coupling, so its gap with that may be too wide."]}, "run_times": {"this_calculation": ["r²SCAN single point with force-theorem magnetic anisotropy, stopped by an error, 3 runs (28 atoms, 3×3×3 k-mesh, spin-polarised): 8.9 to 18 min each on 16 vCPUs (Intel Xeon), summing to 43 min."]}}